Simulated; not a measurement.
{"formula": "AgCuIn2Se4", "space_group": "I-4", "property": "Seebeck coefficient against doping and temperature", "of": {"carriers": "holes"}, "method": {"name": "Boltzmann equation at a constant relaxation time, on HSE06's bands with spin–orbit coupling", "program": "The DFT code and BoltzTraP2 26.3.1", "known_error": "In our tests on five undoped semimetals at 300 K, it had the wrong sign in two, and missed the measured coefficients by 8 to 79 μV/K, while it gave another, Fe₂VAl, a false gap of about 1 eV. In later tests with the DFT code on ScAs and WSi₂, whose bands overlap by over 1 eV, it had the right signs, and missed their small coefficients by up to 7 μV/K. In our tests on 16 doped crystals with gaps under 1 eV in r²SCAN, it missed 66 measured coefficients by 20 μV/K in the median, and nine in ten by under 70. Our tests had bands that were fitted to HSE06's levels at fewer k-points."}, "notes": ["Each mass is that of one parabolic band with as many holes and the same conductivity or Seebeck coefficient. Those are of the holes alone, and count the undoped crystal's own among them.", "The values without an axis are for grains of all orientations side by side.", "While one sign of carrier conducts, the coefficient depends on how the relaxation time changes with energy, and not on its length. The second set of values has scattering in proportion to the density of states, which in doped crystals missed measurements by more, nearly always falling short, and sometimes had the wrong sign.", "Doping only moves the Fermi level in the static crystal's bands, which is crude at 10²¹ per cm³. Phonon drag and polarons are left out, and whether the crystal can be so doped or so heated isn't calculated.", "The remaining notes are on the crystal's structure and ground state.", "r²SCAN+rVV10 puts Cu's and Ag's filled d levels too high, so such a compound's gap is typically 0.6 to 1.1 eV too narrow, and can close."], "caution": "Some of these results are doubtful; see the notes after them.", "values": {"net_doping_per_cm3": [1e+18, 1e+19, 1e+20, 1e+21], "seebeck_coefficient_microvolt_per_K": {"300 K": [504, 309, 138, 56], "600 K": [618, 422, 236, 104], "900 K": [410, 490, 302, 141]}, "seebeck_coefficient_with_scattering_by_density_of_states_microvolt_per_K": {"300 K": [442, 248, 84, 22], "600 K": [505, 342, 158, 46], "900 K": [-470, 257, 212, 71]}, "seebeck_coefficient_by_axis_microvolt_per_K": {"a": {"300 K": [504, 309, 138, 57], "600 K": [618, 422, 236, 105], "900 K": [402, 490, 302, 140]}, "c": {"300 K": [504, 310, 139, 55], "600 K": [618, 421, 235, 104], "900 K": [425, 490, 302, 143]}}, "conductivity_over_relaxation_time_1e18_per_ohm_m_s": {"300 K": [0.038, 0.38, 3.6, 30], "600 K": [0.034, 0.34, 3.3, 29], "900 K": [0.041, 0.31, 3.1, 28]}, "conductivity_over_relaxation_time_by_axis_1e18_per_ohm_m_s": {"a": {"300 K": [0.037, 0.37, 3.5, 29], "600 K": [0.033, 0.33, 3.2, 29], "900 K": [0.041, 0.31, 3.0, 27]}, "c": {"300 K": [0.039, 0.39, 3.7, 30], "600 K": [0.035, 0.35, 3.4, 30], "900 K": [0.042, 0.32, 3.2, 29]}}, "undoped_seebeck_coefficient_microvolt_per_K": {"600 K": -493, "900 K": -320}, "undoped_seebeck_coefficient_with_scattering_by_density_of_states_microvolt_per_K": {"600 K": -626, "900 K": -405}, "undoped_seebeck_coefficient_by_axis_microvolt_per_K": {"a": {"600 K": -499, "900 K": -324}, "c": {"600 K": -480, "900 K": -310}}, "undoped_conductivity_over_relaxation_time_1e18_per_ohm_m_s": {"600 K": 0.0023, "900 K": 0.052}, "undoped_conductivity_over_relaxation_time_by_axis_1e18_per_ohm_m_s": {"a": {"600 K": 0.0023, "900 K": 0.052}, "c": {"600 K": 0.0023, "900 K": 0.05}}, "undoped_carriers_of_each_sign_per_cm3": {"600 K": 7900000000000000.0, "900 K": 2e+17}, "fermi_level_below_the_valence_band_top_eV": {"300 K": [-0.08, -0.02, 0.06, 0.25], "600 K": [-0.23, -0.11, 0.02, 0.23], "900 K": [-0.4, -0.23, -0.04, 0.21]}, "conductivity_mass_in_electron_masses": {"300 K": [0.74, 0.75, 0.79, 0.95], "600 K": [0.83, 0.83, 0.85, 0.96], "900 K": [0.9, 0.9, 0.92, 1.0]}, "seebeck_mass_in_electron_masses": {"300 K": [1.1, 1.1, 1.2, 1.9], "600 K": [1.3, 1.3, 1.4, 1.9], "900 K": [1.5, 1.6, 1.6, 1.9]}, "highest_power_factor_over_relaxation_time_1e10_W_per_m_K2_s": {"300 K": 9.5, "600 K": 32, "900 K": 56}, "doping_at_that_power_factor_per_cm3": {"300 K": 1e+21, "600 K": 1e+21, "900 K": 1e+21}, "seebeck_coefficient_at_that_power_factor_microvolt_per_K": {"300 K": 56, "600 K": 104, "900 K": 141}, "with_a_coefficient_of_at_least_100_microvolt_per_K": {"highest_power_factor_over_relaxation_time_1e10_W_per_m_K2_s": {"300 K": 7.1}, "doping_at_that_power_factor_per_cm3": {"300 K": 2e+20}, "seebeck_coefficient_at_that_power_factor_microvolt_per_K": {"300 K": 101}}, "gap_of_these_bands_eV": 0.77}, "structure": {"cell": {"a": 5.911, "c": 11.831}, "sites": [["Ag", "2a", 0, 0, 0], ["Cu", "2c", 0, 0.5, 0.25], ["In", "2b", 0, 0, 0.5], ["In", "2d", 0, 0.5, 0.75], ["Se", "8g", 0.2338, 0.263, 0.3678]], "relaxed_in": "r²SCAN+rVV10", "starting_structure": "a calculated one from the Materials Project"}, "ground_state": {"method": "r²SCAN+rVV10", "program": "dft", "energy_above_hull_meV_per_atom": 4, "magnetic_order": "none"}, "notes_on_the_results": {"notes": ["HSE06's levels were calculated at every k-point. A rough fit to them, from r²SCAN's bands, served only to choose the first of those k-points.", "The bands have a gap of 0.77 eV, against a gap of 0.11 eV in r²SCAN with spin–orbit coupling. HSE06 was made self-consistent on a thin k-mesh, which can widen a narrow gap by about 0.05 eV.", "Within 0.3 eV of their top, the valence bands have maxima at Γ (one valley, shared by 2 bands) and at Γ (one valley, 0.25 eV lower).", "The sums count the calculated bands' states within 1.2 eV of the band edges, with BoltzTraP2's limit on the Fermi function's argument (fd._FD_XMAX) set to 60. For the second set, our script finds the mean squared velocity at each energy in bins of 0.005 meV, on up to eight randomly shifted k-meshes.", "BoltzTraP2 interpolated the bands from 192 k-points that symmetry leaves distinct, and misses further points near the edges by about 1 meV. As a check, the sums were repeated with those further points in the interpolation, with other random shifts. That changes the given tables of Seebeck coefficients and conductivities by 1% or less, with a coefficient's size taken as at least 86 μV/K and at most 500.", "The undoped crystal's own electrons and holes change the coefficient by 10 μV/K or more up to 10¹⁸ per cm³ at 900 K, and the second set's often at heavier doping and lower temperature too. Those values hang on the gap, and on giving electrons and holes the same relaxation time.", "The undoped values hang on the gap, and the coefficient above all on the assumption that electrons and holes have the same relaxation time. At 600 K they hold only for a perfect crystal, since a real one's defects can outnumber so few carriers. At 300 K so few carriers cross the gap that they aren't given.", "The highest power factor is sought among the dopings of 10¹⁷ to 10²¹ per cm³ that give the coefficient the carriers' own sign, and leave the Fermi level within 0.5 eV of the gap. At 300, 600 and 900 K it is still rising at one of those limits. At 300 K its coefficient is under 100 μV/K in size, so the carriers' own conduction of heat would leave a poor thermoelectric."]}, "run_times": {"this_property": ["r²SCAN single point, 2 runs (8 atoms): 13 s (4×4×4 k-mesh) and 23 s (200 k-points) on 4 vCPUs (AMD EPYC).", "r²SCAN single point with band energies, 3 runs (8 atoms, 128 k-points): from 14 s (bands at 3 k-points) to 33 s (bands at 97 k-points) on 4 vCPUs (AMD EPYC), summing to 66 s.", "r²SCAN+SOC single point with band energies, 7 runs (8 atoms, 5×5×5 k-mesh): from 15 s (bands at 5 k-points) to 47 s (bands at 88 k-points) on 16 vCPUs (AMD EPYC), summing to 2.9 min.", "Gaussian-process model of a hybrid's correction to the bands, 4 runs: 1 to 2 s each on 4 vCPUs, summing to 5 s.", "HSE06+SOC single point with band energies, 6 runs (8 atoms, 16 k-points, light settings): from 2.8 min (bands at 8 k-points) to 24 min (bands at 111 k-points) on 16 vCPUs, summing to 62 min.", "BoltzTraP2, band interpolation and Boltzmann transport, 2 runs (8 atoms, 10 bands): 30 s (192 irreducible k-points) and 40 s (216 irreducible k-points) on 4 vCPUs (AMD EPYC).", "BoltzTraP2, band interpolation and search for valleys (8 atoms, 10 bands, 192 irreducible k-points): 20 s on 4 vCPUs (AMD EPYC).", "Together these used 18 vCPU-hours."]}}